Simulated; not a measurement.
{"formula": "C10H13ClN4O", "space_group": "Cc", "property": "Bader charges", "method": {"name": "r²SCAN+rVV10, with Bader's analysis of the density", "program": "our DFT code", "known_error": "In our tests on over 100 crystals, our DFT code's and VASP's mean charges of an element differed by 0.01 e in the median, and by about 0.3 e at most, in perchlorates, where our DFT code's match a calculation with all the electrons."}, "notes": ["Sites are numbered by element in the order of the structure's list, and are given only where an element's atoms differ by 0.05 e or more.", "A Bader charge is not an oxidation state: in a salt it's usually smaller, and in an alloy it also counts how the atoms share the space.", "Our own script averages the atoms' charges, and gives any maximum of the density on a bond between two like atoms of a non-metal or metalloid to those atoms.", "The remaining notes are on the crystal's structure and ground state.", "In a crystal of molecules, the gap in r²SCAN+rVV10 was typically 35 to 45% narrower than by G₀W₀ in our tests."], "values": {"mean_charges_e": {"C": 0.53, "H": 0.1, "O": -1.21, "N": -1.3, "Cl": -0.24}, "charges_of_unlike_sites_e": {"C1": 1.68, "C2": 0.34, "C3": 0.02, "C4": 0.95, "C5": 0.0, "C6": 0.78, "C7": 0.36, "C8": 0.02, "C9": 1.17, "C10": 0.02, "H1": 0.02, "H2": 0.01, "H3": 0.48, "H4": 0.06, "H5": 0.02, "H6": 0.51, "H7": 0.06, "H8": 0.04, "H9": 0.02, "H10": 0.06, "H11": 0.01, "H12": 0.0, "H13": 0.01, "N1": -1.32, "N2": -1.32, "N3": -1.28, "N4": -1.27}, "mean_basin_volumes_Å3": {"C": 7.5, "H": 6.0, "O": 16.3, "N": 14.7, "Cl": 29.5}}, "structure": {"cell": {"a": 14.187, "b": 11.017, "c": 7.368, "beta": 115.93}, "sites": [["C", "4a", 0, 0.0616, 0], ["C", "4a", 0.0266, 0.3266, 0.4078], ["C", "4a", 0.034, 0.3003, 0.6165], ["C", "4a", 0.2538, 0.2104, 0.3109], ["C", "4a", 0.3268, 0.3044, 0.4165], ["C", "4a", 0.3272, 0.4128, 0.3153], ["C", "4a", 0.3339, 0.1649, 0.7615], ["C", "4a", 0.3402, 0.1877, 0.9705], ["C", "4a", 0.4218, 0.2883, 0.6009], ["C", "4a", 0.4421, 0.1399, 0.1362], ["H", "4a", 0.0313, 0.4251, 0.3913], ["H", "4a", 0.0328, 0.2021, 0.6385], ["H", "4a", 0.0809, 0.0587, 0.4148], ["H", "4a", 0.0894, 0.2843, 0.3835], ["H", "4a", 0.1091, 0.3347, 0.7296], ["H", "4a", 0.157, 0.0291, 0.1349], ["H", "4a", 0.1871, 0.24, 0.1705], ["H", "4a", 0.2649, 0.2097, 0.6488], ["H", "4a", 0.2723, 0.1431, 0.9747], ["H", "4a", 0.327, 0.0676, 0.729], ["H", "4a", 0.3336, 0.2855, 0.99], ["H", "4a", 0.4452, 0.0413, 0.1179], ["H", "4a", 0.4456, 0.1561, 0.2855], ["O", "4a", 0.2627, 0.1016, 0.3572], ["N", "4a", 0.0086, 0.1496, 0.1308], ["N", "4a", 0.0871, 0.0061, 0.0174], ["N", "4a", 0.4079, 0.481, 0.3516], ["N", "4a", 0.4264, 0.2121, 0.7461], ["Cl", "4a", 0.2104, 0.4631, 0.1181]], "relaxed_in": "r²SCAN+rVV10", "starting_structure": "a measured one from the Crystallography Open Database"}, "ground_state": {"method": "r²SCAN+rVV10", "program": "our DFT code", "energy_above_hull_meV_per_atom": 216, "magnetic_order": "none"}, "run_times": {"this_property": ["Our DFT code, r²SCAN+rVV10 single point with Bader charges (58 atoms, 75 k-points): 35 s on 16 vCPUs (AMD EPYC)."]}}